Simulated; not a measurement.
{"formula": "Bi2O2(TeO3)", "space_group": "Aem2", "property": "point defect", "of": {"defect": "interstitial H"}, "method": {"name": "DD-RSH-CAM supercell at one k-point, with the atoms held where r²SCAN+rVV10 left them after a search in PBEsol, and corrected for its size", "program": "VASP 6.6.1, with our DFT code for the band gap and the permittivities, and pydefect 0.10.1 for the correction", "known_error": "Hydrogen's levels were 0.13 eV from measured ones on average in eight semiconductors, though in wide gaps it came out deep where a shallow state is also seen."}, "notes": ["Charges from +1 to −1 were calculated, in a supercell of 96 atoms whose images lie 11.5 Å apart. There, at one mean-value k-point, away from Γ, VASP relaxed ten defect structures with PBEsol, and then, with r²SCAN+rVV10, the best at each charge that the defect held. A relaxation stops, often at its first step in the second functional, once it is predicted to gain under 4 meV more in the first or 8 meV in the second, and that gain is counted. One that runs out of steps may have up to 50 meV left. The size correction (after Kumagai and Oba) uses a static permittivity of 17 to 51 by axis.", "Only its likeliest places were calculated, so a lower one may have been missed. Only the nearest neighbours are listed, so longer bonds may be left out.", "The remaining notes are on the crystal's structure and ground state.", "Without spin–orbit coupling, a wide gap in r²SCAN+rVV10 of an oxide of Bi is typically within about 10% of the measured edge of absorption."], "caution": "Some of these results are doubtful; see the notes after them.", "structure": {"cell": {"a": 11.542, "b": 16.442, "c": 5.497}, "sites": [["Bi", "4c", 0.1208, 0.25, 0], ["Bi", "4c", 0.3763, 0.25, 0.4822], ["Bi", "8d", 0.1088, 0.085, 0.4682], ["Te", "8d", 0.3685, 0.0797, 0.9602], ["O", "4a", 0, 0, 0.2671], ["O", "4c", 0.2095, 0.25, 0.3492], ["O", "8d", 0.0186, 0.1606, 0.1884], ["O", "8d", 0.2349, 0.0454, 0.1216], ["O", "8d", 0.2965, 0.1593, 0.7682], ["O", "8d", 0.4336, 0.1449, 0.2061]], "relaxed_in": "r²SCAN+rVV10", "starting_structure": "a measured one from the Crystallography Open Database"}, "values": {"host_band_gap_eV": 3.78, "stable_charges": [1, -1], "further_charges_may_be_stable": true, "transition_levels": [{"charges": "+1/-1", "above_valence_band_eV": 3.68, "below_conduction_band_eV": 0.1}]}, "ground_state": {"method": "r²SCAN+rVV10", "program": "our DFT code", "energy_above_hull_meV_per_atom": 0, "magnetic_order": "none"}, "notes_on_the_results": {"notes": ["VASP then ran DD-RSH-CAM on three of the defect's structures and on the perfect cell, with the atoms held. Those are the states that were stable in r²SCAN or might become so, and the hybrid hasn't tested any other charge. The valence-band top is the perfect cell's highest level, moved by r²SCAN's step from its k-point to the true top, and the gap of 3.8 eV is DD-RSH-CAM's by our DFT code. These values leave out spin–orbit coupling, which narrows the ground state's gap by 0.07 eV. DD-RSH-CAM's share of exact exchange falls from 100% at short range to 19% at long range, which is the inverse of the crystal's electronic permittivity, and is half way between at 0.4 Å.", "As the Fermi level rises through the gap, the defect's charge goes from +1 to −1. (+1/−1) lies 3.68 eV above the valence-band top and 0.10 eV below the conduction-band bottom. It takes more than one electron at once, but there the charge 0 lies 0.09 eV higher by a hydrogen-like estimate, so near that a negative U isn't shown.", "Counting from the valence-band top, the study from r²SCAN+rVV10's energies, in HSE06's gap of 3.1 eV, has (+1/−1) at 2.90 eV. That puts (+1/−1) 0.24 eV below HSE06's conduction-band bottom.", "At a charge of +1, it has 1 O at 0.98 Å. At a charge of −1, it has 2 Te at 2.09 to 2.17 Å.", "The level (+1/−1) lies so near the conduction-band bottom that the charge −1 may not be stable. In our tests on nine oxides of Zn, Cd or main-group metals, DD-RSH-CAM's gap was always wider than the measured one, by 0.7 eV on average. So this gap may be too wide, and levels may lie nearer one edge or both than is given."]}, "run_times": {"this_property": ["Our DFT code, r²SCAN DFPT permittivity and Born charges with their ground state (32 atoms, 45 k-points, further k-points of its own for the field's response): 54 s on 16 vCPUs (AMD EPYC).", "Our DFT code, RPA@r²SCAN dielectric matrix at one q-point with its ground state (32 atoms, 3 k-points, 2,176 empty bands, 100 eV screening cutoff): 2.8 min on 16 vCPUs (AMD EPYC).", "Our DFT code, DD-RSH-CAM single point (32 atoms, 24 k-points): 2.2 min on 32 vCPUs (AMD EPYC).", "Our DFT code, DD-RSH-CAM's screened stand-in single point with band energies (32 atoms, 24 k-points, bands at 1 k-point): 2.9 min on 32 vCPUs (AMD EPYC).", "Our DFT code, r²SCAN single point (32 atoms, 24 k-points): 40 s on 4 vCPUs (Intel Xeon 6975P-C).", "Our DFT code, r²SCAN single point (32 atoms, 96 k-points): 19 s on 16 vCPUs (AMD EPYC).", "Our DFT code, r²SCAN single point with band energies, 3 runs (32 atoms): from 35 s (48 k-points, bands at 4 k-points) to 1.9 min (24 k-points, bands at 28 k-points) on 4 vCPUs, summing to 3.4 min.", "Our DFT code, HSE06 single point with band energies (32 atoms, 24 k-points, bands at 1 k-point): 2.4 min on 32 vCPUs (AMD EPYC).", "Our DFT code, r²SCAN DFPT Γ-point phonons, permittivity and Born charges with their ground state (32 atoms, 45 k-points, further k-points of its own for the field's response): 11 s on one H100 GPU.", "Our DFT code, r²SCAN DFPT Γ-point phonons with their ground state (32 atoms, 120 k-points): 6.2 min on 16 vCPUs (AMD EPYC).", "pydefect, finite-size charge corrections, 12 runs: 2 to 4 s each on 4 vCPUs (AMD EPYC), summing to 32 s.", "Its runs, timed or not, include those on the perfect crystal, and the semilocal search for the defect's structures."]}}